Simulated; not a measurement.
{"formula": "La2GeI2", "space_group": "R-3m", "property": "point defect", "of": {"defect": "O on I's site"}, "method": {"name": "r²SCAN+rVV10 supercell at one k-point, searched from several starting structures in PBEsol, corrected for its size, and set against HSE06's band edges", "program": "VASP 6.6.1, with our DFT code for the band edges and the permittivity, and pydefect 0.10.1 for the correction", "known_error": "Twenty-four acceptors' levels were 0.26 eV from measured ones on average, and mostly too deep; formation energies were 0.5 eV off for Schottky and Frenkel pairs, nearly all in halides, and a like calculation of neutral oxygen vacancies was 0.8 eV off."}, "notes": ["Charges from +1 to −1 were calculated, in a supercell of 50 atoms whose images lie 11.8 Å apart. There, at one mean-value k-point, away from Γ, VASP relaxed ten defect structures with PBEsol, and then, with r²SCAN+rVV10, the best at each charge that the defect held. A relaxation stops, often at its first step in the second functional, once it is predicted to gain under 4 meV more in the first or 8 meV in the second, and that gain is counted. One that runs out of steps may have up to 50 meV left. The size correction (after Kumagai and Oba) uses a static permittivity of 7 to 35 by axis.", "I₂ and O₂ are taken as no richer than at 1000 K and 1 bar, and all else is at 0 K.", "Only the nearest neighbours are listed, so longer bonds may be left out."], "caution": "Some of these results are doubtful; see the notes after them.", "structure": {"cell": {"a": 4.47, "c": 32.493}, "sites": [["La", "6c", 0, 0, 0.3851], ["Ge", "3a", 0, 0, 0], ["I", "6c", 0, 0, 0.2183]], "relaxed_in": "r²SCAN+rVV10", "starting_structure": "a measured one from the Crystallography Open Database"}, "values": {"host_band_gap_eV": 0.7, "stable_charges": [0, -1], "transition_levels": [{"charges": "0/-1", "above_valence_band_eV": 0.05, "below_conduction_band_eV": 0.65, "kind": "shallow acceptor"}], "formation_energy_with_fermi_level_at_valence_band_top_eV": {"+1": 2.21, "0": 2.07, "-1": 2.12}, "formation_energy_with_fermi_level_in_mid_gap_eV": 1.77, "growth_for_these_energies": {"favours_the_defect": "most", "chemical_potentials_from_elements_at_0_K_eV": {"O": -5.88, "I": -2.06}, "in_equilibrium_with": ["solid La₆Ge₃I₅", "solid La₅Ge₅I₃ (structure by analogy)", "solid LaOI from the Materials Project"]}}, "ground_state": {"method": "r²SCAN+rVV10", "program": "our DFT code", "energy_above_hull_meV_per_atom": 0, "magnetic_order": "none"}, "notes_on_the_results": {"notes": ["Aligned by the mean electrostatic potential, HSE06's valence-band top lies 0.10 eV below r²SCAN+rVV10's, and its conduction-band bottom 0.02 eV above r²SCAN+rVV10's, whose gap is 0.58 eV with the supercell's settings. These values leave out spin–orbit coupling, which narrows the ground state's gap by 0.08 eV. Unless it is said below, a deep level stays put while those edges move, so its depth changes by that edge's shift.", "The level (0/−1) is shallow: no deeper state of its hole was found by a search that began in PBEsol, and a hydrogen-like model with a calculated band mass of 1.5 free-electron masses binds it by roughly 0.05 eV. No positive state was found to be stable in the gap (though the crossing (+1/−1) lies only 0.05 eV inside the valence band).", "At a charge of −1, it has 3 La at 2.31 to 2.33 Å, where I had 3 La at 3.30 Å, and lies 1.4 Å off the site.", "At a charge of +1 it or the atoms near it can rearrange, but the best such structure that was found misses being stable by 0.14 eV where it comes nearest: it has 1 Ge at 2.02 Å and 3 La at 2.39 Å, where I had 3 La at 3.30 Å (of which 1 La is now 5.21 Å away), and lies 3.4 Å off the site, and one I atom has moved 4.2 Å towards the defect's site.", "At a charge of −1 at least one starting structure didn't settle, or rearranged the whole cell, and is left out. Much of the conduction-band bottom lies on La, whose 4f levels r²SCAN+rVV10 misplaces, so the defect's levels are less sure than usual.", "The remaining notes are on the crystal's structure and ground state.", "At its size, the gap in r²SCAN+rVV10 is typically 20 to 40% too narrow, by our tests, and can be under half the real one."]}, "run_times": {"this_property": ["Our DFT code, r²SCAN single point, 2 runs (5 atoms): 6 s (50 k-points) and 8 s (338 k-points) on 4 vCPUs (AMD EPYC).", "Our DFT code, r²SCAN single point with band energies, 2 runs (5 atoms, 121 k-points): 9 s (bands at 95 k-points) and 9 s (bands at 34 k-points) on 4 vCPUs (AMD EPYC).", "Our DFT code, HSE06 single point with band energies (5 atoms, 100 k-points, bands at 3 k-points): 80 s on 16 vCPUs (Intel Xeon).", "Our DFT code, r²SCAN single point with band energies (5 atoms, 98 k-points, bands at 4 k-points): 9 s on 4 vCPUs (Intel Xeon).", "Our DFT code, r²SCAN DFPT Γ-point phonons, permittivity and Born charges with their ground state (5 atoms, 338 k-points, further k-points of its own for the field's response): 88 s on 16 vCPUs (Intel Xeon).", "pydefect, finite-size charge corrections, 8 runs: 2 to 4 s each on 4 vCPUs, summing to 18 s.", "Its runs, timed or not, include those on the perfect crystal, and any on an element, but not those behind its hull of competing phases."]}}